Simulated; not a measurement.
{"material": "TaN on GaAs(001)", "family": "semiconductors under one contact", "design": {"semiconductor": "GaAs", "face": "(001)", "contact": "TaN"}, "name": "TaN on GaAs(001)", "semiconductor": "GaAs", "semiconductor_face": "(001)", "contact": "TaN", "contact_structure": "rock salt", "contact_space_group": "Fm-3m", "spin": "none, so any magnetic order is left out", "terminating_element": null, "segregated_element": null, "method": "Periodic cells of alternating semiconductor and contact, each with two interfaces and its own orientation of the contact, which takes the strain. The learned potential PET-MAD chose each cell's endings and arrangement. Our DFT code then relaxed all but the semiconductor's middle in r²SCAN (PAW, 480 eV). A barrier joins r²SCAN's Fermi level to the bulk's HSE06 band edges through the electrostatic potential in that middle, with spin–orbit coupling in the valence edge. It and the interface energy are means of the cell's two interfaces. The interface energy is against the bulk semiconductor and a bulk supercell of the strained contact that is free to distort, at the chemical potentials given, which are in the middle of any range that is left free, and against the pure element for any added atoms. That supercell has the area in which the cell was searched, and is at least 8 Å thick. The interface energy with no reservoir has each cell at the potentials that favour it least, of those that the two crystals allow. A relaxation has settled once its forces are under 0.12 eV/Å and the next step promises under 0.03 eV, or once they are under 0.35 eV/Å and two steps have gained under 0.03 eV.", "check_against_measurements": {"summary": "The calculated electron barriers were compared with 84 published values, for cleanly laid metals and a few silicides on 16 semiconductors, and their difference between two semiconductors under one contact was 0.42 eV off (root mean square), or 0.38 eV without two partly finished cases. Diamond, SiC, GaN and ZnO were then set aside, as their barriers had been 0.6 to 1.2 eV off in separate checks of changing the contact, and on the other eleven it was 0.30 eV off, against 0.58 eV for predicting none, with barriers that were 0.16 eV too low on average, and nearly 0.4 eV on ZnS, ZnTe and CdTe. The difference between two contacts on one III–V crystal was worse than predicting none, and so was that between two nitrides or other such compounds on Si or Ge. On Ge, counting a later comparison, six of the seven contacts that were calculated under 0.35 eV measure 0.49 to 0.60. The ordered alloys, InAs, GaSb, AlSb, AlP, BP, BAs, BeTe, CdSe, the polar faces of CdS, compound contacts on any of these but Si and Ge, hole barriers, interface energies and the effect of changing the face are unchecked.", "properties": {"electron barrier": {"bar": "missed, with an error in a change of 0.42 eV, against a bar of 0.40 and 1.50 for predicting no change, once two partly finished cases are counted", "least_change_taken_as_resolved": "0.45 eV"}}, "failed": {"a barrier's change between two contacts on one III–V crystal": "an error in a change of 0.22 eV, against a bar of 0.40 and 0.17 for predicting no change", "a barrier's change between two nitrides or other such compounds on Si or Ge": "an error in a change of 0.36 eV, against a bar of 0.40 and 0.26 for predicting no change"}}, "notes": ["arsenic's chemical potential is against its layers as r²SCAN relaxed them, which lie much further apart than in grey arsenic", "every interface is clean and at 0 K; the search lets the outer 3 to 4 Å of each crystal mix, which for a reactive metal can take up most or all of the contact, as that may be only 11 Å thick", "the search is short and can miss the lowest arrangement, and the barriers have no image lowering or band bending", "the k-mesh is shifted to leave out the zone's centre, so states at a band's very edge aren't sampled; a negative barrier means that the Fermi level lies in the band, and its size is rough", "VASP supplied the band edges' small steps from the k-mesh to the true extrema, and the spin–orbit shift"], "caution": "Some of these results are doubtful; see the notes after them.", "electron_barrier_eV": 0.8, "hole_barrier_eV": 0.43, "hse06_band_gap_eV": 1.23, "interface_energy_J_per_m2": 0.94, "interface_energy_with_no_reservoir_J_per_m2": 1.69, "values_are": "means over the cells", "cells_without_a_result": 0, "barrier_standard_error_eV": 0.11, "barrier_standard_error_is": "from these cells' scatter", "chemical_potentials_against_the_elements_eV": {"Ga": -0.45, "As": -0.45, "Ta": -0.96, "N": -0.96}, "cells": [{"contact_face": "(111)", "contact_strains_percent": [5.3, 1.3], "area_angstrom2": 80.4, "formula": "As35Ga40N54Ta45", "electron_barrier_eV": 1.05, "hole_barrier_eV": 0.17, "interface_energy_J_per_m2": 0.58, "k_mesh": [6, 2, 1], "largest_force_eV_per_angstrom": 0.238, "relaxation_settled": false, "thickest_mixed_layer_angstrom": 0.0, "contact_atoms": 99, "contact_atoms_over_3.6_angstrom_from_the_semiconductors": 67, "structure_from_the_learned_potential": {"lattice_angstrom": [[4.01, 4.01, 0.0], [-12.029, 8.019, 0.0], [4.605, -3.374, 35.188]], "species": ["N", "N", "N", "N", "N", "N", "N", "N", "N", "Ta", "Ta", "Ta", "Ta", "Ta", "Ta", "Ta", "Ta", "Ta", "N", "N", "N", "N", "N", "N", "N", "N", "N", "Ga", "Ga", "Ga", "Ga", "Ga", "As", "As", "As", "As", "As", "Ga", "Ga", "Ga", "Ga", "Ga", "As", "As", "As", "As", "As", "Ga", "Ga", "Ga", "Ga", "Ga", "As", "As", "As", "As", "As", "Ga", "Ga", "Ga", "Ga", "Ga", "As", "As", "As", "As", "As", "Ga", "Ga", "Ga", "Ga", "Ga", "As", "As", "As", "As", "As", "Ga", "Ga", "Ga", "Ga", "Ga", "As", "As", "As", "As", "As", "Ga", "Ga", "Ga", "Ga", "Ga", "As", "As", "As", "As", "As", "Ga", "Ga", "Ga", "Ga", "Ga", "N", "N", "N", "N", "N", "N", "N", "N", "N", "Ta", "Ta", "Ta", "Ta", "Ta", "Ta", "Ta", "Ta", "Ta", "N", "N", "N", "N", "N", "N", "N", "N", "N", "Ta", "Ta", "Ta", "Ta", "Ta", "Ta", "Ta", "Ta", "Ta", "N", "N", "N", "N", "N", "N", "N", "N", "N", "Ta", "Ta", "Ta", "Ta", "Ta", "Ta", "Ta", "Ta", "Ta", "N", "N", "N", "N", "N", "N", "N", "N", "N", "Ta", "Ta", "Ta", "Ta", "Ta", "Ta", "Ta", "Ta", "Ta"], "cartesian_positions_angstrom": [[-7.005, 8.534, -13.933], [-9.301, 10.74, -13.987], [0.525, 4.942, -13.942], [-4.86, 6.29, -14.006], [-0.567, 1.637, -13.911], [-1.684, 7.139, -14.011], [-10.339, 7.429, -13.948], [-8.109, 5.33, -13.834], [-2.69, 3.896, -13.847], [-8.454, 7.187, -12.75], [-0.838, 3.527, -12.739], [-10.716, 9.283, -12.803], [-5.365, 7.962, -12.548], [-7.594, 10.188, -12.508], [2.229, 4.361, -12.502], [-0.004, 6.649, -12.575], [-6.305, 4.817, -12.698], [-3.174, 5.685, -12.628], [-2.224, 2.136, -11.636], [-3.544, 7.536, -11.784], [-4.465, 4.441, -11.782], [-8.023, 11.984, -11.734], [-5.816, 9.768, -11.611], [-6.593, 6.611, -11.655], [-1.373, 5.404, -11.67], [0.998, 2.994, -11.617], [-8.972, 9.061, -11.589], [-10.015, 10.021, -10.058], [-2.674, 2.052, -9.696], [-5.327, 9.991, -9.704], [-1.16, 5.903, -9.716], [-6.868, 6.143, -9.727], [-6.01, 4.012, -8.649], [2.06, 3.982, -8.551], [-10.075, 8.041, -8.556], [-6.033, 8.034, -8.438], [-1.975, 3.999, -8.444], [-3.956, 7.944, -7.124], [-4.061, 4.078, -7.128], [0.05, 3.93, -7.076], [-8.064, 8.091, -7.08], [0.006, -0.005, -7.092], [0.007, 1.97, -5.641], [-8.022, 6.007, -5.711], [-8.028, 10.052, -5.641], [0.006, 6.014, -5.713], [-4.009, 6.011, -5.637], [-6.015, 10.024, -4.253], [-2.005, 6.015, -4.253], [-6.015, 6.015, -4.253], [2.005, 2.005, -4.253], [-2.005, 2.005, -4.253], [-10.024, 8.019, -2.835], [-6.015, 4.01, -2.835], [-6.015, 8.019, -2.835], [2.005, 4.01, -2.835], [-2.005, 4.01, -2.835], [-4.01, 8.019, -1.418], [0.0, 4.01, -1.418], [-4.01, 4.01, -1.418], [-8.019, 8.019, -1.418], [0.0, 0.0, -1.418], [-8.019, 6.015, 0.0], [0.0, 6.015, 0.0], [-4.01, 6.015, 0.0], [-8.019, 10.024, 0.0], [0.0, 2.005, 0.0], [-2.005, 6.015, 1.418], [2.005, 2.005, 1.418], [-2.005, 2.005, 1.418], [-6.015, 6.015, 1.418], [-6.015, 10.024, 1.418], [-2.005, 8.019, 2.835], [2.005, 4.01, 2.835], [-2.005, 4.01, 2.835], [-6.015, 8.019, 2.835], [-10.024, 8.019, 2.835], [0.0, 4.01, 4.253], [-8.019, 8.019, 4.253], [0.0, 0.0, 4.253], [-4.01, 4.01, 4.253], [-4.01, 8.019, 4.253], [-0.002, 6.019, 5.715], [-8.024, 10.02, 5.71], [-0.008, 2.005, 5.635], [-4.041, 6.021, 5.645], [-7.987, 6.005, 5.643], [-6.014, 6.007, 7.097], [-2.082, 6.062, 7.089], [-5.939, 9.977, 7.076], [1.927, 2.068, 7.114], [-1.938, 1.964, 7.131], [-10.015, 8.006, 8.417], [-2.017, 4.035, 8.459], [-6.042, 4.061, 8.567], [-6.027, 7.963, 8.558], [1.986, 4.017, 8.645], [-0.135, 4.877, 9.752], [-7.913, 11.198, 9.689], [-3.967, 3.331, 9.718], [-8.089, 8.73, 9.711], [-4.048, 7.993, 10.033], [-3.033, 6.99, 11.568], [-4.983, 9.112, 11.552], [-7.33, 11.442, 11.617], [-0.594, 4.658, 11.694], [-3.801, 3.802, 11.641], [-5.991, 6.019, 11.701], [1.554, 2.486, 11.768], [-1.549, 1.596, 11.79], [-8.242, 8.241, 11.612], [0.257, 1.185, 12.501], [1.214, 4.258, 12.675], [-8.678, 10.036, 12.778], [-6.469, 7.802, 12.763], [-4.189, 5.61, 12.487], [-1.966, 3.43, 12.7], [-7.197, 4.798, 12.687], [-9.494, 6.827, 12.364], [-1.204, 6.466, 12.69], [-10.051, 8.68, 13.944], [0.621, 5.999, 13.972], [-5.502, 4.248, 13.976], [-7.957, 6.483, 13.899], [3.05, 3.896, 13.897], [-0.223, 2.875, 14.006], [-6.766, 9.722, 13.806], [-4.595, 7.387, 13.943], [-2.54, 5.236, 13.832], [-5.227, 9.118, 15.169], [-6.042, 6.12, 15.02], [-7.349, 11.307, 15.156], [-8.132, 8.358, 15.037], [-1.576, 1.49, 15.216], [1.686, 2.571, 15.095], [-3.64, 3.865, 15.077], [-0.822, 4.733, 15.104], [-2.866, 6.873, 15.195], [-3.308, 8.808, 16.258], [-4.382, 5.55, 16.367], [-9.443, 7.055, 16.342], [-6.508, 7.679, 16.45], [0.388, 1.153, 16.258], [-8.77, 9.953, 16.446], [-2.001, 3.282, 16.438], [0.92, 4.212, 16.397], [-0.938, 6.595, 16.358], [-6.855, 9.608, 17.424], [-7.834, 6.365, 17.713], [2.91, 3.883, 17.459], [-10.105, 8.662, 17.74], [0.654, 5.962, 17.731], [-0.238, 2.723, 17.617], [-5.71, 4.193, 17.647], [-2.438, 5.217, 17.434], [-4.573, 7.435, 17.525], [-5.31, 9.03, 18.873], [-5.884, 6.098, 18.777], [-7.492, 11.194, 18.829], [-8.173, 8.298, 18.714], [-1.512, 1.543, 18.882], [1.618, 2.607, 18.79], [-3.771, 3.913, 18.688], [-0.818, 4.542, 18.805], [-2.983, 6.751, 18.893], [-8.797, 9.866, 20.117], [-9.574, 6.949, 19.997], [1.075, 4.346, 20.025], [0.326, 1.096, 19.989], [-1.043, 6.478, 19.98], [-2.185, 3.274, 20.121], [-3.354, 8.697, 19.94], [-4.304, 5.435, 20.17], [-6.629, 7.684, 20.134]]}, "structure_relaxed_in_r2scan": {"lattice_angstrom": [[4.01, 4.01, 0.0], [-12.029, 8.019, 0.0], [4.642, -3.595, 35.183]], "species": ["N", "N", "N", "N", "N", "N", "N", "N", "N", "Ta", "Ta", "Ta", "Ta", "Ta", "Ta", "Ta", "Ta", "Ta", "N", "N", "N", "N", "N", "N", "N", "N", "N", "Ga", "Ga", "Ga", "Ga", "Ga", "As", "As", "As", "As", "As", "Ga", "Ga", "Ga", "Ga", "Ga", "As", "As", "As", "As", "As", "Ga", "Ga", "Ga", "Ga", "Ga", "As", "As", "As", "As", "As", "Ga", "Ga", "Ga", "Ga", "Ga", "As", "As", "As", "As", "As", "Ga", "Ga", "Ga", "Ga", "Ga", "As", "As", "As", "As", "As", "Ga", "Ga", "Ga", "Ga", "Ga", "As", "As", "As", "As", "As", "Ga", "Ga", "Ga", "Ga", "Ga", "As", "As", "As", "As", "As", "Ga", "Ga", "Ga", "Ga", "Ga", "N", "N", "N", "N", "N", "N", "N", "N", "N", "Ta", "Ta", "Ta", "Ta", "Ta", "Ta", "Ta", "Ta", "Ta", "N", "N", "N", "N", "N", "N", "N", "N", "N", "Ta", "Ta", "Ta", "Ta", "Ta", "Ta", "Ta", "Ta", "Ta", "N", "N", "N", "N", "N", "N", "N", "N", "N", "Ta", "Ta", "Ta", "Ta", "Ta", "Ta", "Ta", "Ta", "Ta", "N", "N", "N", "N", "N", "N", "N", "N", "N", "Ta", "Ta", "Ta", "Ta", "Ta", "Ta", "Ta", "Ta", "Ta"], "cartesian_positions_angstrom": [[-6.933, 8.686, -13.94], [-9.255, 10.87, -13.933], [0.429, 4.968, -13.882], [-4.847, 6.401, -14.002], [-0.657, 1.59, -13.826], [-1.637, 7.215, -13.98], [-10.272, 7.497, -13.948], [-7.988, 5.373, -13.879], [-2.615, 3.892, -13.758], [-8.392, 7.259, -12.749], [-0.737, 3.441, -12.676], [-10.708, 9.38, -12.84], [-5.503, 7.894, -12.545], [-7.548, 10.107, -12.501], [2.404, 4.323, -12.383], [-0.032, 6.552, -12.445], [-6.422, 4.677, -12.607], [-3.301, 5.59, -12.606], [-2.214, 2.137, -11.607], [-3.584, 7.494, -11.745], [-4.531, 4.401, -11.73], [-7.922, 11.972, -11.658], [-5.735, 9.783, -11.629], [-6.61, 6.558, -11.624], [-1.424, 5.382, -11.67], [0.98, 3.039, -11.542], [-8.94, 9.076, -11.535], [-9.993, 9.967, -10.011], [-2.685, 2.047, -9.668], [-5.302, 9.982, -9.712], [-1.185, 5.919, -9.704], [-6.867, 6.127, -9.647], [-6.022, 4.004, -8.616], [2.046, 3.964, -8.545], [-10.082, 8.011, -8.539], [-6.033, 8.046, -8.428], [-1.977, 4.005, -8.438], [-3.972, 7.948, -7.098], [-4.064, 4.079, -7.11], [0.045, 3.93, -7.063], [-8.066, 8.092, -7.067], [-0.004, 0.003, -7.082], [0.005, 1.975, -5.641], [-8.025, 6.011, -5.708], [-8.031, 10.058, -5.645], [0.01, 6.015, -5.712], [-4.009, 6.006, -5.632], [-6.015, 10.024, -4.253], [-2.005, 6.015, -4.253], [-6.015, 6.015, -4.253], [2.005, 2.005, -4.253], [-2.005, 2.005, -4.253], [-10.024, 8.019, -2.835], [-6.015, 4.01, -2.835], [-6.015, 8.019, -2.835], [2.005, 4.01, -2.835], [-2.005, 4.01, -2.835], [-4.01, 8.019, -1.418], [0.0, 4.01, -1.418], [-4.01, 4.01, -1.418], [-8.019, 8.019, -1.418], [0.0, 0.0, -1.418], [-8.019, 6.015, 0.0], [0.0, 6.015, 0.0], [-4.01, 6.015, 0.0], [-8.019, 10.024, 0.0], [0.0, 2.005, 0.0], [-2.005, 6.015, 1.418], [2.005, 2.005, 1.418], [-2.005, 2.005, 1.418], [-6.015, 6.015, 1.418], [-6.015, 10.024, 1.418], [-2.005, 8.019, 2.835], [2.005, 4.01, 2.835], [-2.005, 4.01, 2.835], [-6.015, 8.019, 2.835], [-10.024, 8.019, 2.835], [0.0, 4.01, 4.253], [-8.019, 8.019, 4.253], [0.0, 0.0, 4.253], [-4.01, 4.01, 4.253], [-4.01, 8.019, 4.253], [-0.006, 6.023, 5.716], [-8.027, 10.025, 5.7], [0.009, 2.006, 5.637], [-4.041, 6.019, 5.648], [-7.986, 6.005, 5.64], [-6.017, 5.992, 7.086], [-2.086, 6.071, 7.085], [-5.948, 10.0, 7.049], [1.943, 2.059, 7.115], [-1.932, 1.96, 7.102], [-10.009, 8.003, 8.433], [-2.012, 4.03, 8.429], [-6.044, 4.063, 8.591], [-6.041, 7.974, 8.502], [2.047, 4.019, 8.628], [-0.091, 4.845, 9.653], [-7.871, 11.14, 9.706], [-3.942, 3.295, 9.694], [-8.06, 8.694, 9.703], [-4.101, 8.1, 9.96], [-2.851, 6.944, 11.592], [-4.87, 9.061, 11.538], [-7.226, 11.357, 11.652], [-0.458, 4.632, 11.652], [-3.716, 3.73, 11.637], [-5.85, 5.96, 11.679], [1.669, 2.431, 11.715], [-1.408, 1.547, 11.718], [-8.152, 8.174, 11.606], [0.392, 1.128, 12.46], [1.378, 4.229, 12.5], [-8.574, 9.974, 12.863], [-6.415, 7.719, 12.829], [-4.005, 5.56, 12.375], [-1.838, 3.401, 12.772], [-7.061, 4.815, 12.682], [-9.345, 6.791, 12.382], [-1.075, 6.333, 12.651], [-9.995, 8.526, 13.935], [0.759, 5.88, 13.943], [-5.387, 4.162, 13.941], [-7.911, 6.336, 13.912], [3.053, 3.896, 13.871], [-0.025, 2.791, 13.969], [-6.622, 9.642, 13.894], [-4.524, 7.268, 13.965], [-2.489, 5.284, 13.84], [-5.098, 8.991, 15.337], [-5.96, 6.026, 14.983], [-7.322, 11.268, 15.172], [-8.068, 8.189, 15.001], [-1.444, 1.416, 15.271], [1.853, 2.411, 15.064], [-3.486, 3.804, 15.035], [-0.704, 4.613, 15.078], [-2.807, 6.843, 15.311], [-3.124, 8.709, 16.339], [-4.268, 5.444, 16.356], [-9.419, 6.905, 16.366], [-6.477, 7.536, 16.454], [0.526, 1.077, 16.287], [-8.678, 9.751, 16.45], [-1.948, 3.192, 16.449], [1.081, 4.101, 16.358], [-0.833, 6.528, 16.282], [-6.801, 9.485, 17.442], [-7.75, 6.214, 17.768], [3.051, 3.725, 17.441], [-10.017, 8.47, 17.784], [0.712, 5.854, 17.721], [-0.219, 2.564, 17.604], [-5.52, 4.068, 17.717], [-2.292, 5.137, 17.4], [-4.523, 7.314, 17.501], [-5.282, 8.876, 18.91], [-5.794, 5.952, 18.782], [-7.423, 11.078, 18.888], [-8.098, 8.15, 18.782], [-1.432, 1.428, 18.898], [1.651, 2.444, 18.693], [-3.624, 3.846, 18.718], [-0.723, 4.402, 18.786], [-2.895, 6.686, 18.888], [-8.845, 9.742, 20.076], [-9.536, 6.783, 20.017], [1.16, 4.168, 19.93], [0.454, 1.002, 20.062], [-0.904, 6.318, 19.897], [-2.115, 3.252, 20.147], [-3.298, 8.573, 19.953], [-4.234, 5.345, 20.224], [-6.578, 7.51, 20.2]]}}, {"contact_face": "(111)", "contact_strains_percent": [1.4, -5.3], "area_angstrom2": 96.5, "formula": "As42Ga48N72Ta60", "electron_barrier_eV": 0.84, "hole_barrier_eV": 0.38, "interface_energy_J_per_m2": 0.97, "rough_electron_barriers_at_the_semiconductors_upper_and_lower_faces_from_the_field_in_its_middle_eV": [0.75, 0.94], "k_mesh": [4, 4, 1], "largest_force_eV_per_angstrom": 0.08, "relaxation_settled": true, "thickest_mixed_layer_angstrom": 0.0, "contact_atoms": 132, "contact_atoms_over_3.6_angstrom_from_the_semiconductors": 88, "structure_from_the_learned_potential": {"lattice_angstrom": [[4.01, 8.019, 0.0], [-8.019, 8.019, 0.0], [1.721, 1.974, 35.926]], "species": ["N", "N", "N", "N", "N", "N", "N", "N", "N", "N", "N", "N", "Ta", "Ta", "Ta", "Ta", "Ta", "Ta", "Ta", "Ta", "Ta", "Ta", "Ta", "Ta", "N", "N", "N", "N", "N", "N", "N", "N", "N", "N", "N", "N", "Ga", "Ga", "Ga", "Ga", "Ga", "Ga", "As", "As", "As", "As", "As", "As", "Ga", "Ga", "Ga", "Ga", "Ga", "Ga", "As", "As", "As", "As", "As", "As", "Ga", "Ga", "Ga", "Ga", "Ga", "Ga", "As", "As", "As", "As", "As", "As", "Ga", "Ga", "Ga", "Ga", "Ga", "Ga", "As", "As", "As", "As", "As", "As", "Ga", "Ga", "Ga", "Ga", "Ga", "Ga", "As", "As", "As", "As", "As", "As", "Ga", "Ga", "Ga", "Ga", "Ga", "Ga", "As", "As", "As", "As", "As", "As", "Ga", "Ga", "Ga", "Ga", "Ga", "Ga", "As", "As", "As", "As", "As", "As", "Ga", "Ga", "Ga", "Ga", "Ga", "Ga", "N", "N", "N", "N", "N", "N", "N", "N", "N", "N", "N", "N", "Ta", "Ta", "Ta", "Ta", "Ta", "Ta", "Ta", "Ta", "Ta", "Ta", "Ta", "Ta", "N", "N", "N", "N", "N", "N", "N", "N", "N", "N", "N", "N", "Ta", "Ta", "Ta", "Ta", "Ta", "Ta", "Ta", "Ta", "Ta", "Ta", "Ta", "Ta", "N", "N", "N", "N", "N", "N", "N", "N", "N", "N", "N", "N", "Ta", "Ta", "Ta", "Ta", "Ta", "Ta", "Ta", "Ta", "Ta", "Ta", "Ta", "Ta", "N", "N", "N", "N", "N", "N", "N", "N", "N", "N", "N", "N", "Ta", "Ta", "Ta", "Ta", "Ta", "Ta", "Ta", "Ta", "Ta", "Ta", "Ta", "Ta"], "cartesian_positions_angstrom": [[-4.152, 11.483, -14.107], [0.427, 8.789, -14.174], [-0.536, 0.934, -14.01], [-2.144, 3.548, -14.108], [0.653, 3.46, -13.901], [-5.56, 8.834, -14.14], [-2.599, 8.953, -14.006], [1.962, 6.255, -14.064], [-4.045, 6.259, -14.017], [-0.841, 6.111, -14.067], [-2.839, 14.136, -14.082], [-1.366, 11.625, -13.935], [1.802, 9.806, -12.879], [-4.163, 9.811, -12.73], [-5.775, 12.432, -12.856], [-3.754, 4.418, -12.755], [-1.042, 9.842, -12.681], [0.726, 1.817, -12.448], [0.506, 7.111, -12.611], [-2.489, 7.108, -12.791], [3.528, 7.071, -12.847], [-5.528, 7.103, -12.62], [-2.939, 12.476, -12.55], [-0.853, 4.46, -12.56], [-4.003, 8.024, -11.8], [2.02, 8.028, -11.833], [-0.997, 8.028, -11.778], [-7.039, 8.013, -11.746], [-5.383, 5.394, -11.594], [-2.627, 10.653, -11.6], [0.726, 5.396, -11.576], [-2.318, 5.445, -11.541], [-5.666, 10.589, -11.593], [-4.456, 13.448, -11.524], [-0.764, 2.652, -11.474], [0.442, 10.633, -11.513], [-2.189, 2.217, -10.047], [2.13, 5.788, -10.134], [-2.806, 10.131, -9.687], [-5.262, 10.099, -9.643], [-5.152, 5.86, -9.663], [-2.721, 5.933, -9.666], [2.001, 8.009, -8.796], [-5.965, 7.981, -8.596], [-2.041, 8.033, -8.59], [-6.0, 12.058, -8.425], [-2.001, 12.016, -8.376], [-2.03, 3.989, -8.386], [4.001, 8.039, -7.25], [0.017, 7.992, -7.24], [-4.006, 8.021, -7.086], [0.004, 4.002, -7.046], [-4.003, 12.13, -6.997], [-0.016, 11.933, -6.971], [0.001, 1.968, -5.699], [0.002, 6.039, -5.698], [0.009, 9.911, -5.652], [-4.008, 6.002, -5.655], [-4.012, 10.043, -5.663], [-4.019, 14.137, -5.66], [-6.015, 6.015, -4.253], [-6.015, 10.024, -4.253], [2.005, 6.015, -4.253], [-2.005, 2.005, -4.253], [-2.005, 6.015, -4.253], [-2.005, 10.024, -4.253], [-6.015, 8.019, -2.835], [2.005, 4.01, -2.835], [2.005, 8.019, -2.835], [-2.005, 4.01, -2.835], [-2.005, 8.019, -2.835], [-2.005, 12.029, -2.835], [-4.01, 4.01, -1.418], [-4.01, 8.019, -1.418], [-4.01, 12.029, -1.418], [0.0, 0.0, -1.418], [0.0, 4.01, -1.418], [0.0, 8.019, -1.418], [-4.01, 6.015, 0.0], [-4.01, 10.024, 0.0], [-4.01, 14.034, 0.0], [0.0, 2.005, 0.0], [0.0, 6.015, 0.0], [0.0, 10.024, 0.0], [-2.005, 2.005, 1.418], [-2.005, 6.015, 1.418], [-2.005, 10.024, 1.418], [-6.015, 6.015, 1.418], [-6.015, 10.024, 1.418], [2.005, 6.015, 1.418], [-2.005, 4.01, 2.835], [-2.005, 8.019, 2.835], [-2.005, 12.029, 2.835], [-6.015, 8.019, 2.835], [2.005, 4.01, 2.835], [2.005, 8.019, 2.835], [0.0, 0.0, 4.253], [0.0, 4.01, 4.253], [0.0, 8.019, 4.253], [-4.01, 4.01, 4.253], [-4.01, 8.019, 4.253], [-4.01, 12.029, 4.253], [-0.014, 1.988, 5.636], [0.022, 6.031, 5.681], [0.024, 10.019, 5.689], [-4.022, 6.011, 5.655], [-4.044, 10.028, 5.672], [-4.012, 14.037, 5.708], [-2.015, 6.068, 7.044], [-2.021, 10.098, 7.062], [-6.085, 9.989, 7.079], [2.066, 9.939, 7.115], [1.996, 6.102, 7.158], [-5.986, 5.971, 7.126], [-2.068, 4.025, 8.421], [1.956, 4.012, 8.484], [-1.998, 8.067, 8.446], [-5.919, 7.977, 8.537], [-2.059, 12.046, 8.59], [2.094, 8.015, 8.723], [-0.084, 8.83, 9.714], [-0.097, 3.852, 9.732], [-3.926, 8.851, 9.698], [0.041, 11.267, 9.715], [-4.147, 11.287, 9.869], [-3.734, 15.667, 10.148], [-0.339, 3.451, 11.571], [-4.023, 14.259, 11.559], [-5.271, 11.411, 11.605], [-3.446, 3.426, 11.638], [-0.684, 8.714, 11.658], [-3.715, 8.729, 11.664], [-6.81, 8.724, 11.681], [1.0, 6.072, 11.685], [2.294, 8.758, 11.814], [-2.049, 6.075, 11.738], [-5.07, 6.1, 11.771], [-2.408, 11.391, 11.728], [-0.48, 6.912, 12.575], [-3.557, 6.971, 12.61], [-5.328, 9.681, 12.784], [-2.189, 9.682, 12.675], [0.766, 9.708, 12.887], [-0.938, 12.36, 12.652], [2.508, 6.971, 12.709], [-1.962, 4.283, 12.827], [1.264, 4.285, 12.706], [-6.599, 6.99, 12.914], [-0.25, 1.73, 12.637], [-3.93, 12.436, 12.843], [-3.744, 10.516, 14.001], [-2.163, 7.929, 14.14], [-0.886, 10.646, 14.146], [0.866, 7.817, 14.026], [-0.395, 5.228, 13.976], [-3.523, 5.308, 14.122], [-5.005, 7.888, 14.037], [-4.215, 16.005, 14.173], [-6.89, 10.654, 14.127], [-2.342, 13.166, 14.111], [-5.556, 13.343, 14.18], [-1.671, 2.508, 14.092], [-1.914, 6.092, 15.348], [-0.45, 3.604, 15.414], [-6.584, 8.838, 15.294], [-5.117, 6.257, 15.42], [-3.264, 3.463, 15.284], [2.19, 8.856, 15.424], [-3.925, 14.131, 15.307], [-2.488, 11.511, 15.438], [-0.576, 8.822, 15.338], [0.854, 6.206, 15.444], [-5.269, 11.48, 15.28], [-3.779, 8.883, 15.445], [-0.702, 7.2, 16.798], [1.182, 4.334, 16.594], [-5.357, 9.88, 16.809], [-3.482, 7.006, 16.587], [-2.029, 4.463, 16.824], [-0.168, 1.72, 16.531], [-6.711, 7.203, 16.759], [-0.846, 12.39, 16.531], [0.654, 9.901, 16.805], [2.522, 7.004, 16.578], [-4.029, 12.515, 16.8], [-2.148, 9.703, 16.602], [-3.631, 5.376, 18.054], [-1.707, 2.623, 17.954], [-4.292, 16.137, 18.013], [-2.384, 13.364, 17.91], [-0.934, 10.796, 18.063], [0.956, 8.025, 17.887], [-5.632, 13.418, 18.049], [-3.703, 10.671, 17.939], [-2.292, 8.091, 18.045], [-0.391, 5.34, 17.906], [-6.955, 10.745, 18.076], [-5.062, 7.994, 17.891], [-1.996, 6.241, 19.152], [-0.519, 3.758, 19.386], [-6.669, 8.855, 19.169], [-5.18, 6.397, 19.383], [-3.281, 3.55, 19.224], [2.197, 8.983, 19.44], [-4.001, 14.29, 19.137], [-2.513, 11.774, 19.407], [-0.656, 8.893, 19.137], [0.815, 6.412, 19.36], [-5.295, 11.578, 19.199], [-3.834, 9.028, 19.399], [-0.846, 12.553, 20.539], [0.574, 9.905, 20.62], [2.449, 7.106, 20.583], [-4.069, 12.68, 20.66], [-2.2, 9.907, 20.516], [-0.748, 7.288, 20.664], [1.144, 4.54, 20.52], [-5.425, 9.918, 20.611], [-3.548, 7.166, 20.558], [-2.059, 4.664, 20.698], [-0.182, 1.904, 20.508], [-6.748, 7.244, 20.678]]}, "structure_relaxed_in_r2scan": {"lattice_angstrom": [[4.01, 8.019, 0.0], [-8.019, 8.019, 0.0], [1.63, 2.016, 35.878]], "species": ["N", "N", "N", "N", "N", "N", "N", "N", "N", "N", "N", "N", "Ta", "Ta", "Ta", "Ta", "Ta", "Ta", "Ta", "Ta", "Ta", "Ta", "Ta", "Ta", "N", "N", "N", "N", "N", "N", "N", "N", "N", "N", "N", "N", "Ga", "Ga", "Ga", "Ga", "Ga", "Ga", "As", "As", "As", "As", "As", "As", "Ga", "Ga", "Ga", "Ga", "Ga", "Ga", "As", "As", "As", "As", "As", "As", "Ga", "Ga", "Ga", "Ga", "Ga", "Ga", "As", "As", "As", "As", "As", "As", "Ga", "Ga", "Ga", "Ga", "Ga", "Ga", "As", "As", "As", "As", "As", "As", "Ga", "Ga", "Ga", "Ga", "Ga", "Ga", "As", "As", "As", "As", "As", "As", "Ga", "Ga", "Ga", "Ga", "Ga", "Ga", "As", "As", "As", "As", "As", "As", "Ga", "Ga", "Ga", "Ga", "Ga", "Ga", "As", "As", "As", "As", "As", "As", "Ga", "Ga", "Ga", "Ga", "Ga", "Ga", "N", "N", "N", "N", "N", "N", "N", "N", "N", "N", "N", "N", "Ta", "Ta", "Ta", "Ta", "Ta", "Ta", "Ta", "Ta", "Ta", "Ta", "Ta", "Ta", "N", "N", "N", "N", "N", "N", "N", "N", "N", "N", "N", "N", "Ta", "Ta", "Ta", "Ta", "Ta", "Ta", "Ta", "Ta", "Ta", "Ta", "Ta", "Ta", "N", "N", "N", "N", "N", "N", "N", "N", "N", "N", "N", "N", "Ta", "Ta", "Ta", "Ta", "Ta", "Ta", "Ta", "Ta", "Ta", "Ta", "Ta", "Ta", "N", "N", "N", "N", "N", "N", "N", "N", "N", "N", "N", "N", "Ta", "Ta", "Ta", "Ta", "Ta", "Ta", "Ta", "Ta", "Ta", "Ta", "Ta", "Ta"], "cartesian_positions_angstrom": [[-4.112, 11.488, -14.046], [0.473, 8.746, -14.123], [-0.498, 0.915, -13.932], [-2.111, 3.455, -14.092], [0.651, 3.39, -13.833], [-5.527, 8.789, -14.1], [-2.566, 8.943, -13.938], [1.933, 6.287, -14.019], [-4.049, 6.312, -13.968], [-0.838, 6.148, -14.028], [-2.812, 14.157, -14.01], [-1.401, 11.642, -13.883], [1.817, 9.778, -12.864], [-4.164, 9.783, -12.778], [-5.795, 12.436, -12.866], [-3.744, 4.46, -12.78], [-1.032, 9.872, -12.656], [0.706, 1.807, -12.335], [0.492, 7.105, -12.523], [-2.51, 7.091, -12.765], [3.509, 7.042, -12.874], [-5.533, 7.131, -12.562], [-2.921, 12.447, -12.456], [-0.869, 4.45, -12.562], [-3.998, 8.008, -11.724], [2.02, 8.015, -11.798], [-0.997, 8.055, -11.756], [-7.055, 8.007, -11.713], [-5.369, 5.383, -11.585], [-2.628, 10.652, -11.568], [0.739, 5.358, -11.567], [-2.296, 5.445, -11.53], [-5.643, 10.587, -11.614], [-4.432, 13.41, -11.516], [-0.779, 2.667, -11.414], [0.462, 10.62, -11.504], [-2.208, 2.247, -10.004], [2.133, 5.797, -10.086], [-2.808, 10.11, -9.648], [-5.243, 10.094, -9.632], [-5.142, 5.866, -9.621], [-2.709, 5.943, -9.643], [2.002, 8.022, -8.779], [-5.994, 7.982, -8.596], [-2.005, 8.034, -8.579], [-6.013, 12.048, -8.422], [-2.003, 12.011, -8.36], [-2.03, 4.004, -8.36], [3.988, 8.046, -7.229], [0.037, 7.99, -7.213], [-4.008, 8.023, -7.092], [0.006, 4.005, -7.024], [-4.012, 12.127, -6.988], [-0.02, 11.939, -6.952], [0.002, 1.971, -5.689], [0.002, 6.04, -5.686], [0.011, 9.917, -5.645], [-4.009, 6.01, -5.653], [-4.015, 10.041, -5.663], [-4.022, 14.137, -5.656], [-6.015, 6.015, -4.253], [-6.015, 10.024, -4.253], [2.005, 6.015, -4.253], [-2.005, 2.005, -4.253], [-2.005, 6.015, -4.253], [-2.005, 10.024, -4.253], [-6.015, 8.019, -2.835], [2.005, 4.01, -2.835], [2.005, 8.019, -2.835], [-2.005, 4.01, -2.835], [-2.005, 8.019, -2.835], [-2.005, 12.029, -2.835], [-4.01, 4.01, -1.418], [-4.01, 8.019, -1.418], [-4.01, 12.029, -1.418], [0.0, 0.0, -1.418], [0.0, 4.01, -1.418], [0.0, 8.019, -1.418], [-4.01, 6.015, 0.0], [-4.01, 10.024, 0.0], [-4.01, 14.034, 0.0], [0.0, 2.005, 0.0], [0.0, 6.015, 0.0], [0.0, 10.024, 0.0], [-2.005, 2.005, 1.418], [-2.005, 6.015, 1.418], [-2.005, 10.024, 1.418], [-6.015, 6.015, 1.418], [-6.015, 10.024, 1.418], [2.005, 6.015, 1.418], [-2.005, 4.01, 2.835], [-2.005, 8.019, 2.835], [-2.005, 12.029, 2.835], [-6.015, 8.019, 2.835], [2.005, 4.01, 2.835], [2.005, 8.019, 2.835], [0.0, 0.0, 4.253], [0.0, 4.01, 4.253], [0.0, 8.019, 4.253], [-4.01, 4.01, 4.253], [-4.01, 8.019, 4.253], [-4.01, 12.029, 4.253], [-0.006, 1.993, 5.632], [0.022, 6.028, 5.674], [0.027, 10.023, 5.693], [-4.018, 6.012, 5.646], [-4.042, 10.029, 5.678], [-4.008, 14.037, 5.696], [-2.011, 6.07, 7.022], [-2.019, 10.092, 7.067], [-6.086, 9.988, 7.08], [2.08, 9.94, 7.108], [2.004, 6.101, 7.131], [-5.986, 5.954, 7.096], [-2.056, 4.044, 8.4], [1.951, 4.025, 8.477], [-1.992, 8.044, 8.448], [-5.906, 7.955, 8.507], [-2.07, 12.058, 8.599], [2.121, 8.005, 8.704], [-0.051, 8.84, 9.661], [-0.095, 3.948, 9.735], [-3.927, 8.838, 9.678], [0.044, 11.272, 9.659], [-4.184, 11.266, 9.84], [-3.714, 15.637, 10.082], [-0.3, 3.449, 11.556], [-3.972, 14.286, 11.495], [-5.234, 11.388, 11.638], [-3.419, 3.399, 11.623], [-0.661, 8.743, 11.647], [-3.671, 8.713, 11.653], [-6.753, 8.723, 11.654], [1.052, 6.028, 11.57], [2.318, 8.743, 11.752], [-2.015, 6.07, 11.655], [-5.035, 6.117, 11.708], [-2.392, 11.371, 11.717], [-0.409, 6.89, 12.407], [-3.465, 6.94, 12.578], [-5.269, 9.617, 12.812], [-2.18, 9.661, 12.681], [0.85, 9.732, 12.811], [-0.924, 12.388, 12.51], [2.559, 6.882, 12.718], [-1.913, 4.256, 12.84], [1.32, 4.276, 12.7], [-6.538, 6.983, 12.903], [-0.219, 1.695, 12.527], [-3.912, 12.514, 12.775], [-3.705, 10.508, 13.986], [-2.158, 7.921, 14.081], [-0.815, 10.569, 14.084], [0.85, 7.819, 13.894], [-0.379, 5.278, 13.868], [-3.51, 5.262, 14.054], [-4.934, 7.833, 14.013], [-4.194, 15.986, 14.112], [-6.876, 10.612, 14.045], [-2.263, 13.076, 14.009], [-5.559, 13.33, 14.176], [-1.6, 2.417, 14.01], [-1.874, 6.102, 15.311], [-0.489, 3.602, 15.3], [-6.574, 8.832, 15.254], [-5.151, 6.225, 15.364], [-3.223, 3.435, 15.22], [2.198, 8.803, 15.389], [-3.904, 14.086, 15.263], [-2.49, 11.513, 15.426], [-0.516, 8.724, 15.351], [0.802, 6.226, 15.366], [-5.258, 11.464, 15.241], [-3.811, 8.853, 15.451], [-0.712, 7.152, 16.838], [1.123, 4.342, 16.527], [-5.379, 9.886, 16.776], [-3.498, 6.981, 16.522], [-2.016, 4.47, 16.771], [-0.194, 1.744, 16.483], [-6.724, 7.156, 16.72], [-0.842, 12.384, 16.518], [0.647, 9.886, 16.785], [2.509, 6.981, 16.466], [-4.013, 12.513, 16.756], [-2.154, 9.681, 16.5], [-3.683, 5.407, 18.017], [-1.689, 2.622, 17.932], [-4.37, 16.127, 17.943], [-2.376, 13.363, 17.951], [-0.993, 10.742, 17.992], [0.96, 8.016, 17.895], [-5.689, 13.458, 17.963], [-3.705, 10.687, 17.915], [-2.35, 8.126, 17.987], [-0.382, 5.315, 17.932], [-7.005, 10.724, 18.045], [-5.087, 7.993, 17.862], [-2.06, 6.281, 19.163], [-0.574, 3.769, 19.41], [-6.716, 8.858, 19.157], [-5.191, 6.423, 19.399], [-3.343, 3.576, 19.109], [2.155, 9.0, 19.413], [-4.059, 14.31, 19.169], [-2.577, 11.78, 19.417], [-0.686, 8.875, 19.164], [0.806, 6.398, 19.378], [-5.331, 11.629, 19.123], [-3.868, 9.036, 19.372], [-0.88, 12.554, 20.509], [0.495, 10.016, 20.58], [2.402, 7.133, 20.611], [-4.139, 12.698, 20.651], [-2.241, 9.943, 20.497], [-0.824, 7.263, 20.709], [1.142, 4.515, 20.491], [-5.497, 9.991, 20.583], [-3.57, 7.212, 20.581], [-2.169, 4.652, 20.644], [-0.262, 1.941, 20.493], [-6.801, 7.283, 20.71]]}}, {"contact_face": "(100)", "contact_strains_percent": [2.0, 2.0], "area_angstrom2": 80.4, "formula": "As46Ga41N54Ta53", "electron_barrier_eV": 0.79, "hole_barrier_eV": 0.44, "interface_energy_J_per_m2": 1.22, "rough_electron_barriers_at_the_semiconductors_upper_and_lower_faces_from_the_field_in_its_middle_eV": [0.97, 0.6], "k_mesh": [4, 4, 1], "largest_force_eV_per_angstrom": 0.075, "relaxation_settled": true, "thickest_mixed_layer_angstrom": 0.0, "contact_atoms": 107, "contact_atoms_over_3.6_angstrom_from_the_semiconductors": 75, "structure_from_the_learned_potential": {"lattice_angstrom": [[4.01, 8.019, 0.0], [-8.019, 4.01, 0.0], [-2.012, 0.484, 40.55]], "species": ["N", "N", "N", "N", "N", "N", "N", "N", "Ta", "Ta", "Ta", "Ta", "Ta", "Ta", "Ta", "Ta", "N", "Ta", "N", "Ta", "Ta", "Ta", "N", "Ta", "Ta", "N", "N", "N", "N", "As", "As", "As", "As", "As", "As", "Ga", "Ga", "Ga", "Ga", "Ga", "As", "As", "As", "As", "As", "Ga", "Ga", "Ga", "Ga", "Ga", "As", "As", "As", "As", "As", "Ga", "Ga", "Ga", "Ga", "Ga", "As", "As", "As", "As", "As", "Ga", "Ga", "Ga", "Ga", "Ga", "As", "As", "As", "As", "As", "Ga", "Ga", "Ga", "Ga", "Ga", "As", "As", "As", "As", "As", "Ga", "Ga", "Ga", "Ga", "Ga", "As", "As", "As", "As", "As", "Ga", "Ga", "Ga", "Ga", "Ga", "As", "As", "As", "As", "As", "Ga", "Ga", "Ga", "Ga", "Ga", "As", "As", "As", "As", "Ga", "As", "Ta", "N", "N", "N", "N", "N", "N", "Ta", "Ta", "Ta", "Ta", "N", "Ta", "Ta", "Ta", "Ta", "Ta", "Ta", "Ta", "N", "Ta", "Ta", "Ta", "N", "N", "N", "N", "N", "N", "N", "Ta", "Ta", "Ta", "Ta", "Ta", "Ta", "Ta", "Ta", "N", "N", "N", "N", "N", "N", "N", "N", "Ta", "Ta", "Ta", "Ta", "Ta", "Ta", "Ta", "Ta", "N", "N", "N", "N", "N", "N", "N", "N", "Ta", "Ta", "Ta", "Ta", "Ta", "Ta", "Ta", "Ta", "N", "N", "N", "N", "N", "N", "N", "N"], "cartesian_positions_angstrom": [[-5.747, 5.391, -16.068], [3.011, 8.381, -16.074], [-3.693, 9.387, -16.086], [-2.804, 6.463, -16.048], [0.235, 7.3, -16.058], [-4.949, 2.527, -16.032], [-1.779, 3.272, -16.064], [1.084, 4.35, -16.057], [-2.956, 11.494, -16.058], [1.077, 9.433, -16.054], [-1.646, 8.469, -16.065], [-4.967, 7.532, -16.031], [-3.667, 4.324, -16.044], [2.219, 6.242, -16.037], [0.162, 2.336, -15.992], [-0.893, 5.218, -15.966], [-4.582, 7.391, -14.084], [-5.922, 5.213, -14.028], [-1.018, 5.711, -14.007], [3.212, 8.39, -13.948], [-3.907, 9.561, -13.949], [0.341, 7.205, -13.93], [-1.744, 8.539, -13.982], [-2.998, 6.112, -13.927], [-0.508, 10.207, -13.895], [1.225, 9.216, -13.901], [2.223, 6.423, -13.849], [-2.792, 11.373, -13.845], [-3.951, 4.324, -13.849], [0.298, 2.892, -13.277], [-0.172, 1.346, -11.458], [-3.883, 6.679, -11.307], [0.056, 7.016, -11.285], [-3.986, 9.239, -11.292], [-0.126, 9.566, -11.223], [-6.048, 5.962, -10.088], [2.023, 6.07, -9.975], [-2.056, 1.966, -9.967], [-1.937, 6.252, -9.878], [-2.076, 9.848, -9.804], [-1.977, 4.066, -8.68], [1.884, 3.987, -8.616], [-6.002, 3.98, -8.611], [2.092, 8.023, -8.464], [-2.002, 8.019, -8.251], [-3.981, 4.02, -7.19], [-0.044, 4.0, -7.129], [-7.953, 4.028, -7.072], [-4.13, 7.999, -7.074], [0.083, 8.016, -7.0], [-3.986, 2.048, -5.684], [-4.031, 5.984, -5.691], [-4.021, 10.024, -5.678], [0.002, 2.019, -5.674], [0.008, 5.98, -5.663], [2.005, 6.015, -4.253], [-2.005, 2.005, -4.253], [-2.005, 6.015, -4.253], [-2.005, 10.024, -4.253], [-6.015, 6.015, -4.253], [2.005, 8.019, -2.835], [-2.005, 4.01, -2.835], [-2.005, 8.019, -2.835], [-6.015, 4.01, -2.835], [2.005, 4.01, -2.835], [-4.01, 8.019, -1.418], [4.01, 8.019, -1.418], [0.0, 4.01, -1.418], [0.0, 8.019, -1.418], [-4.01, 4.01, -1.418], [-4.01, 10.024, 0.0], [0.0, 2.005, 0.0], [0.0, 6.015, 0.0], [-4.01, 2.005, 0.0], [-4.01, 6.015, 0.0], [-2.005, 6.015, 1.418], [-2.005, 10.024, 1.418], [-6.015, 6.015, 1.418], [2.005, 6.015, 1.418], [-2.005, 2.005, 1.418], [-2.005, 8.019, 2.835], [-6.015, 4.01, 2.835], [2.005, 4.01, 2.835], [2.005, 8.019, 2.835], [-2.005, 4.01, 2.835], [0.0, 4.01, 4.253], [0.0, 8.019, 4.253], [-4.01, 4.01, 4.253], [-4.01, 8.019, 4.253], [0.0, 0.0, 4.253], [-0.044, 6.025, 5.677], [-4.001, 1.991, 5.665], [-3.964, 6.008, 5.669], [-3.994, 10.028, 5.667], [-0.041, 2.007, 5.69], [-5.994, 5.999, 7.009], [1.985, 6.119, 7.025], [-1.977, 9.928, 7.088], [-2.053, 2.042, 7.16], [-2.008, 5.998, 7.193], [-5.977, 8.087, 8.297], [-5.993, 3.944, 8.387], [1.93, 8.062, 8.581], [-2.077, 4.005, 8.672], [-1.936, 7.983, 8.652], [0.131, 3.966, 9.763], [-7.98, 3.989, 9.775], [-4.084, 8.106, 9.836], [-4.203, 3.993, 10.056], [0.054, 7.974, 10.261], [0.681, 1.979, 11.076], [-4.824, 6.146, 11.137], [-4.039, 10.117, 11.32], [0.31, 5.758, 11.367], [-4.182, 2.09, 11.667], [-2.044, 2.988, 12.888], [2.215, 5.734, 13.382], [-0.995, 9.791, 13.523], [3.204, 7.875, 13.654], [1.272, 3.807, 13.669], [-2.741, 5.983, 13.691], [-3.907, 8.709, 13.719], [-5.938, 4.804, 13.701], [-2.846, 10.953, 13.677], [-0.762, 5.05, 13.699], [0.196, 1.952, 13.691], [-4.754, 6.564, 13.729], [0.152, 6.972, 13.833], [1.303, 8.668, 13.75], [-1.998, 7.969, 13.866], [-1.823, 2.816, 15.652], [-0.971, 9.942, 15.764], [1.085, 3.982, 15.819], [-3.004, 5.762, 15.824], [-5.694, 4.835, 15.83], [2.316, 5.871, 15.71], [3.081, 8.019, 15.836], [-3.727, 8.914, 15.866], [0.278, 6.723, 15.926], [-3.802, 3.747, 15.814], [0.985, 8.903, 15.817], [-2.975, 11.029, 15.811], [-0.989, 4.87, 15.855], [0.28, 1.89, 15.865], [-1.755, 7.749, 15.875], [-4.93, 6.985, 15.884], [-2.796, 10.718, 17.98], [-1.916, 8.024, 17.989], [1.316, 8.906, 17.99], [2.003, 5.812, 17.984], [-4.81, 6.696, 18.012], [-3.912, 3.989, 18.009], [-0.705, 4.896, 17.992], [-0.006, 1.794, 17.994], [-2.693, 5.918, 18.007], [-1.906, 3.013, 17.928], [1.2, 3.67, 18.016], [-6.043, 4.794, 18.01], [-0.658, 9.92, 17.973], [0.068, 7.052, 18.049], [3.23, 7.67, 18.008], [-4.052, 8.798, 18.029], [-3.71, 8.901, 20.17], [-3.008, 5.814, 20.177], [0.2, 6.711, 20.17], [1.09, 3.989, 20.179], [-5.709, 4.883, 20.166], [-1.003, 9.824, 20.142], [-1.786, 2.696, 20.152], [3.102, 8.007, 20.154], [-3.783, 3.66, 20.145], [0.977, 8.803, 20.156], [0.337, 1.888, 20.174], [-2.922, 11.032, 20.157], [-1.799, 7.691, 20.166], [-1.042, 4.797, 20.126], [2.321, 5.915, 20.155], [-4.935, 7.029, 20.176], [-4.798, 6.694, 22.344], [-3.908, 4.004, 22.284], [-0.706, 4.907, 22.28], [-0.009, 1.807, 22.342], [-2.795, 10.714, 22.336], [-1.904, 8.021, 22.334], [1.317, 8.924, 22.331], [1.998, 5.803, 22.32], [-0.662, 9.934, 22.284], [0.097, 7.052, 22.328], [3.219, 7.68, 22.308], [-4.046, 8.794, 22.294], [-2.68, 5.928, 22.362], [-1.91, 3.04, 22.333], [1.212, 3.667, 22.339], [-6.05, 4.796, 22.332]]}, "structure_relaxed_in_r2scan": {"lattice_angstrom": [[4.01, 8.019, 0.0], [-8.019, 4.01, 0.0], [-1.984, 0.474, 40.503]], "species": ["N", "N", "N", "N", "N", "N", "N", "N", "Ta", "Ta", "Ta", "Ta", "Ta", "Ta", "Ta", "Ta", "N", "Ta", "N", "Ta", "Ta", "Ta", "N", "Ta", "Ta", "N", "N", "N", "N", "As", "As", "As", "As", "As", "As", "Ga", "Ga", "Ga", "Ga", "Ga", "As", "As", "As", "As", "As", "Ga", "Ga", "Ga", "Ga", "Ga", "As", "As", "As", "As", "As", "Ga", "Ga", "Ga", "Ga", "Ga", "As", "As", "As", "As", "As", "Ga", "Ga", "Ga", "Ga", "Ga", "As", "As", "As", "As", "As", "Ga", "Ga", "Ga", "Ga", "Ga", "As", "As", "As", "As", "As", "Ga", "Ga", "Ga", "Ga", "Ga", "As", "As", "As", "As", "As", "Ga", "Ga", "Ga", "Ga", "Ga", "As", "As", "As", "As", "As", "Ga", "Ga", "Ga", "Ga", "Ga", "As", "As", "As", "As", "Ga", "As", "Ta", "N", "N", "N", "N", "N", "N", "Ta", "Ta", "Ta", "Ta", "N", "Ta", "Ta", "Ta", "Ta", "Ta", "Ta", "Ta", "N", "Ta", "Ta", "Ta", "N", "N", "N", "N", "N", "N", "N", "Ta", "Ta", "Ta", "Ta", "Ta", "Ta", "Ta", "Ta", "N", "N", "N", "N", "N", "N", "N", "N", "Ta", "Ta", "Ta", "Ta", "Ta", "Ta", "Ta", "Ta", "N", "N", "N", "N", "N", "N", "N", "N", "Ta", "Ta", "Ta", "Ta", "Ta", "Ta", "Ta", "Ta", "N", "N", "N", "N", "N", "N", "N", "N"], "cartesian_positions_angstrom": [[-5.703, 5.422, -16.033], [3.024, 8.35, -16.055], [-3.676, 9.422, -16.082], [-2.812, 6.49, -16.059], [0.228, 7.283, -16.026], [-4.947, 2.547, -16.068], [-1.785, 3.26, -16.107], [1.068, 4.352, -16.102], [-2.888, 11.504, -16.118], [1.052, 9.418, -16.016], [-1.614, 8.475, -16.039], [-4.965, 7.602, -16.036], [-3.651, 4.37, -15.936], [2.2, 6.225, -16.019], [0.154, 2.329, -15.916], [-0.96, 5.216, -15.935], [-4.525, 7.461, -14.093], [-6.002, 5.214, -14.012], [-1.018, 5.748, -13.996], [3.205, 8.438, -13.932], [-3.93, 9.561, -13.959], [0.416, 7.164, -13.893], [-1.754, 8.61, -14.006], [-3.008, 6.116, -13.922], [-0.477, 10.231, -13.882], [1.201, 9.158, -13.857], [2.237, 6.384, -13.818], [-2.852, 11.366, -13.906], [-4.006, 4.319, -13.786], [0.229, 2.935, -13.289], [-0.102, 1.333, -11.438], [-3.908, 6.664, -11.285], [0.05, 7.01, -11.246], [-4.013, 9.203, -11.268], [-0.106, 9.541, -11.189], [-6.034, 5.978, -10.052], [2.017, 6.056, -9.964], [-2.02, 1.953, -9.958], [-1.952, 6.245, -9.868], [-2.081, 9.845, -9.81], [-1.982, 4.06, -8.658], [1.874, 3.991, -8.578], [-6.008, 3.974, -8.591], [2.101, 8.012, -8.448], [-2.002, 8.019, -8.24], [-3.985, 4.009, -7.181], [-0.058, 3.998, -7.112], [-7.95, 4.023, -7.06], [-4.128, 7.997, -7.07], [0.087, 8.015, -7.004], [-3.984, 2.042, -5.678], [-4.033, 5.98, -5.689], [-4.019, 10.019, -5.671], [0.002, 2.016, -5.665], [0.005, 5.983, -5.658], [2.005, 6.015, -4.253], [-2.005, 2.005, -4.253], [-2.005, 6.015, -4.253], [-2.005, 10.024, -4.253], [-6.015, 6.015, -4.253], [2.005, 8.019, -2.835], [-2.005, 4.01, -2.835], [-2.005, 8.019, -2.835], [-6.015, 4.01, -2.835], [2.005, 4.01, -2.835], [-4.01, 8.019, -1.418], [4.01, 8.019, -1.418], [0.0, 4.01, -1.418], [0.0, 8.019, -1.418], [-4.01, 4.01, -1.418], [-4.01, 10.024, 0.0], [0.0, 2.005, 0.0], [0.0, 6.015, 0.0], [-4.01, 2.005, 0.0], [-4.01, 6.015, 0.0], [-2.005, 6.015, 1.418], [-2.005, 10.024, 1.418], [-6.015, 6.015, 1.418], [2.005, 6.015, 1.418], [-2.005, 2.005, 1.418], [-2.005, 8.019, 2.835], [-6.015, 4.01, 2.835], [2.005, 4.01, 2.835], [2.005, 8.019, 2.835], [-2.005, 4.01, 2.835], [0.0, 4.01, 4.253], [0.0, 8.019, 4.253], [-4.01, 4.01, 4.253], [-4.01, 8.019, 4.253], [0.0, 0.0, 4.253], [-0.05, 6.028, 5.667], [-4.009, 1.994, 5.66], [-3.968, 6.011, 5.662], [-4.001, 10.029, 5.66], [-0.045, 2.011, 5.684], [-6.0, 6.004, 7.006], [1.976, 6.132, 7.018], [-1.99, 9.926, 7.086], [-2.057, 2.047, 7.149], [-2.014, 6.005, 7.184], [-5.977, 8.1, 8.281], [-6.013, 3.952, 8.368], [1.918, 8.07, 8.57], [-2.09, 4.011, 8.645], [-1.957, 7.987, 8.654], [0.12, 3.979, 9.742], [-7.995, 3.982, 9.783], [-4.104, 8.114, 9.856], [-4.221, 3.989, 10.044], [0.043, 7.942, 10.253], [0.664, 1.989, 11.046], [-4.857, 6.138, 11.114], [-4.046, 10.122, 11.334], [0.292, 5.742, 11.36], [-4.22, 2.084, 11.649], [-2.138, 3.02, 12.902], [2.181, 5.685, 13.388], [-1.089, 9.817, 13.516], [3.196, 7.888, 13.657], [1.288, 3.811, 13.669], [-2.751, 6.021, 13.719], [-3.919, 8.739, 13.762], [-5.946, 4.803, 13.629], [-2.863, 11.043, 13.669], [-0.772, 5.015, 13.691], [0.148, 1.994, 13.671], [-4.789, 6.517, 13.724], [0.156, 6.962, 13.837], [1.325, 8.697, 13.771], [-1.991, 8.007, 13.886], [-1.812, 2.778, 15.619], [-0.998, 9.86, 15.82], [1.139, 4.029, 15.862], [-3.032, 5.738, 15.813], [-5.679, 4.891, 15.762], [2.34, 5.895, 15.658], [3.114, 8.031, 15.871], [-3.691, 8.886, 15.843], [0.298, 6.683, 15.91], [-3.828, 3.741, 15.904], [0.993, 8.859, 15.829], [-2.926, 10.999, 15.815], [-0.987, 4.844, 15.86], [0.315, 1.904, 15.845], [-1.739, 7.671, 15.871], [-4.885, 7.014, 15.903], [-2.736, 10.725, 18.067], [-1.874, 8.051, 17.911], [1.369, 8.917, 17.959], [2.047, 5.798, 17.96], [-4.809, 6.644, 18.015], [-3.877, 3.976, 18.068], [-0.673, 4.906, 17.998], [0.011, 1.758, 17.973], [-2.694, 5.9, 18.008], [-1.867, 2.98, 17.915], [1.208, 3.676, 18.038], [-5.99, 4.775, 17.932], [-0.611, 9.892, 17.976], [0.116, 7.028, 17.997], [3.266, 7.658, 18.037], [-3.977, 8.804, 18.038], [-3.688, 8.909, 20.214], [-2.974, 5.799, 20.202], [0.19, 6.686, 20.079], [1.134, 3.988, 20.217], [-5.685, 4.895, 20.11], [-0.968, 9.806, 20.113], [-1.753, 2.654, 20.132], [3.128, 8.023, 20.163], [-3.742, 3.678, 20.157], [1.032, 8.798, 20.131], [0.35, 1.867, 20.176], [-2.875, 11.013, 20.172], [-1.791, 7.729, 20.096], [-0.999, 4.772, 20.082], [2.29, 5.909, 20.148], [-4.888, 6.997, 20.168], [-4.749, 6.649, 22.335], [-3.856, 4.014, 22.233], [-0.686, 4.886, 22.199], [0.038, 1.768, 22.386], [-2.795, 10.691, 22.285], [-1.891, 8.028, 22.291], [1.378, 8.913, 22.311], [2.004, 5.733, 22.32], [-0.661, 9.922, 22.27], [0.142, 6.998, 22.266], [3.246, 7.663, 22.248], [-4.022, 8.792, 22.318], [-2.632, 5.907, 22.368], [-1.847, 2.989, 22.316], [1.242, 3.632, 22.346], [-5.938, 4.756, 22.324]]}}, {"contact_face": "(100)", "contact_strains_percent": [-3.9, -3.9], "area_angstrom2": 80.4, "formula": "As45Ga40N54Ta52", "electron_barrier_eV": 0.5, "hole_barrier_eV": 0.73, "interface_energy_J_per_m2": 0.98, "k_mesh": [4, 4, 1], "largest_force_eV_per_angstrom": 0.085, "relaxation_settled": true, "thickest_mixed_layer_angstrom": 0.0, "contact_atoms": 106, "contact_atoms_over_3.6_angstrom_from_the_semiconductors": 72, "structure_from_the_learned_potential": {"lattice_angstrom": [[4.01, 8.019, 0.0], [-8.019, 4.01, 0.0], [-0.564, 2.168, 39.571]], "species": ["N", "N", "N", "N", "N", "N", "Ta", "Ta", "Ta", "Ta", "Ta", "Ta", "Ta", "Ta", "Ta", "N", "N", "N", "N", "N", "Ta", "Ta", "N", "N", "N", "Ta", "N", "N", "N", "N", "Ta", "Ta", "Ta", "Ta", "Ta", "As", "As", "As", "As", "As", "Ga", "Ga", "Ga", "Ga", "Ga", "As", "As", "As", "As", "As", "Ga", "Ga", "Ga", "Ga", "Ga", "As", "As", "As", "As", "As", "Ga", "Ga", "Ga", "Ga", "Ga", "As", "As", "As", "As", "As", "Ga", "Ga", "Ga", "Ga", "Ga", "As", "As", "As", "As", "As", "Ga", "Ga", "Ga", "Ga", "Ga", "As", "As", "As", "As", "As", "Ga", "Ga", "Ga", "Ga", "Ga", "As", "As", "As", "As", "As", "Ga", "Ga", "Ga", "Ga", "Ga", "As", "As", "As", "As", "As", "Ga", "Ga", "Ga", "Ga", "Ga", "As", "As", "As", "As", "As", "Ta", "Ta", "Ta", "Ta", "Ta", "Ta", "N", "Ta", "N", "N", "N", "N", "N", "N", "Ta", "N", "N", "N", "N", "N", "N", "N", "Ta", "Ta", "Ta", "Ta", "Ta", "Ta", "Ta", "Ta", "Ta", "N", "N", "N", "N", "N", "N", "N", "N", "N", "N", "N", "N", "N", "Ta", "Ta", "Ta", "Ta", "Ta", "Ta", "Ta", "Ta", "Ta", "N", "N", "N", "N", "N", "N", "N", "N", "N", "Ta", "Ta", "Ta", "Ta", "Ta", "Ta", "Ta", "Ta", "Ta"], "cartesian_positions_angstrom": [[-7.387, 3.816, -15.872], [-5.983, 6.444, -16.099], [-3.403, 5.138, -16.041], [-4.63, 2.509, -15.934], [-1.991, 7.808, -16.036], [-4.688, 9.21, -15.851], [-0.032, 1.847, -16.31], [1.336, 4.407, -16.075], [2.662, 7.225, -16.086], [0.024, 8.501, -16.055], [-2.648, 9.822, -16.177], [-2.557, 3.129, -16.142], [-1.325, 5.755, -16.102], [-3.992, 7.201, -16.097], [-5.434, 4.457, -16.171], [0.677, 6.45, -15.908], [-1.973, 1.16, -15.55], [-0.613, 3.802, -15.539], [0.136, 1.816, -14.11], [-2.667, 9.904, -13.994], [-4.717, 2.398, -13.797], [-3.32, 5.216, -13.865], [-5.445, 4.51, -13.915], [-1.37, 5.782, -13.913], [-4.113, 7.111, -13.8], [-4.572, 9.045, -13.71], [-2.653, 3.186, -13.89], [2.592, 7.16, -13.834], [-0.014, 8.495, -13.764], [1.434, 4.361, -13.776], [0.527, 6.576, -13.73], [-1.984, 1.208, -13.512], [-0.596, 3.777, -13.401], [-7.441, 3.841, -13.415], [-6.048, 6.378, -13.093], [-0.279, 1.808, -11.512], [-3.982, 10.125, -11.348], [-3.794, 5.087, -11.282], [-4.079, 2.591, -11.194], [0.05, 5.72, -11.33], [-5.921, 6.108, -10.23], [-2.083, 10.077, -9.837], [2.033, 6.007, -9.947], [-1.884, 5.935, -9.899], [-2.051, 2.04, -9.76], [-2.003, 7.995, -8.554], [-6.082, 4.141, -8.577], [-5.946, 7.983, -8.586], [1.942, 7.987, -8.5], [-1.948, 4.025, -8.386], [-0.02, 0.023, -7.104], [-3.995, 7.998, -7.104], [-0.034, 8.009, -7.069], [-4.072, 4.035, -7.105], [0.098, 3.973, -7.07], [-4.029, 2.015, -5.689], [-4.009, 6.015, -5.67], [-4.008, 10.023, -5.703], [0.006, 1.991, -5.656], [0.014, 5.996, -5.675], [2.005, 6.015, -4.253], [-2.005, 2.005, -4.253], [-2.005, 6.015, -4.253], [-2.005, 10.024, -4.253], [-6.015, 6.015, -4.253], [2.005, 8.019, -2.835], [-2.005, 4.01, -2.835], [-2.005, 8.019, -2.835], [-6.015, 4.01, -2.835], [2.005, 4.01, -2.835], [-4.01, 8.019, -1.418], [4.01, 8.019, -1.418], [0.0, 4.01, -1.418], [0.0, 8.019, -1.418], [-4.01, 4.01, -1.418], [-4.01, 10.024, 0.0], [0.0, 2.005, 0.0], [0.0, 6.015, 0.0], [-4.01, 2.005, 0.0], [-4.01, 6.015, 0.0], [-2.005, 6.015, 1.418], [-2.005, 10.024, 1.418], [-6.015, 6.015, 1.418], [2.005, 6.015, 1.418], [-2.005, 2.005, 1.418], [-2.005, 8.019, 2.835], [-6.015, 4.01, 2.835], [2.005, 4.01, 2.835], [2.005, 8.019, 2.835], [-2.005, 4.01, 2.835], [0.0, 4.01, 4.253], [0.0, 8.019, 4.253], [-4.01, 4.01, 4.253], [-4.01, 8.019, 4.253], [0.0, 0.0, 4.253], [-0.013, 6.014, 5.67], [-3.997, 2.017, 5.673], [-4.009, 6.016, 5.706], [-4.028, 10.003, 5.688], [0.021, 2.01, 5.654], [-1.964, 2.103, 7.057], [-2.001, 9.985, 7.066], [1.968, 5.95, 7.101], [-1.987, 6.037, 7.117], [-6.035, 5.995, 7.112], [1.978, 8.076, 8.366], [-5.983, 3.937, 8.496], [-1.988, 8.032, 8.57], [-1.957, 4.071, 8.58], [1.873, 3.943, 8.581], [3.964, 7.96, 9.734], [0.085, 8.176, 9.9], [-4.074, 7.948, 9.863], [-3.99, 4.038, 9.927], [-0.091, 4.118, 10.241], [-4.616, 9.973, 11.212], [-3.71, 2.084, 11.366], [-4.14, 6.014, 11.332], [0.894, 6.27, 11.28], [0.073, 1.702, 11.485], [-0.457, 3.975, 13.094], [-1.849, 1.417, 13.342], [-5.926, 6.599, 13.392], [-7.276, 4.028, 13.488], [-3.12, 5.449, 13.718], [-4.638, 2.532, 13.787], [-5.198, 4.581, 13.809], [-4.464, 9.316, 13.816], [-2.545, 10.034, 13.85], [-3.89, 7.374, 13.872], [1.435, 4.592, 13.851], [-2.399, 3.38, 13.929], [-1.164, 5.89, 13.862], [2.758, 7.42, 13.918], [0.722, 6.682, 13.876], [0.213, 8.665, 13.931], [0.046, 2.117, 14.084], [-5.856, 6.632, 15.523], [-7.235, 4.051, 15.525], [-3.234, 5.308, 15.87], [-4.487, 2.644, 15.946], [-4.533, 9.369, 15.951], [-3.875, 7.315, 16.079], [-5.283, 4.687, 16.125], [-2.476, 3.357, 16.204], [-2.546, 10.13, 16.199], [1.49, 4.55, 16.134], [0.198, 1.997, 16.246], [-1.231, 6.038, 16.167], [0.091, 8.59, 16.102], [2.858, 7.422, 16.132], [-1.901, 8.077, 16.038], [0.851, 6.597, 16.035], [-0.527, 4.023, 16.212], [-1.897, 1.368, 16.04], [0.147, 8.667, 18.258], [2.913, 7.207, 19.088], [-2.558, 9.944, 18.49], [-1.141, 5.934, 18.494], [1.574, 4.632, 19.105], [-3.91, 7.378, 19.089], [-2.461, 3.295, 18.537], [0.204, 1.938, 19.135], [-5.226, 4.647, 19.128], [-0.378, 3.904, 18.418], [-5.844, 6.63, 18.583], [-3.292, 5.35, 18.322], [-1.736, 1.213, 18.361], [-7.185, 3.959, 18.575], [-4.55, 2.721, 18.29], [0.948, 6.619, 18.326], [-4.589, 9.262, 18.2], [-1.948, 7.942, 18.335], [0.756, 6.743, 20.476], [-4.473, 9.303, 21.282], [-1.773, 8.028, 20.479], [-0.532, 3.981, 20.799], [-5.849, 6.654, 21.154], [-3.129, 5.285, 20.468], [-1.953, 1.273, 20.512], [-7.159, 3.896, 21.022], [-4.514, 2.532, 20.434], [0.065, 1.924, 21.251], [-5.07, 4.565, 21.279], [-2.554, 3.269, 21.002], [2.732, 7.336, 21.248], [-2.381, 9.921, 21.315], [0.153, 8.648, 21.357], [1.442, 4.764, 21.22], [-3.736, 7.26, 21.249], [-1.184, 6.023, 21.02]]}, "structure_relaxed_in_r2scan": {"lattice_angstrom": [[4.01, 8.019, 0.0], [-8.019, 4.01, 0.0], [-0.525, 2.133, 39.555]], "species": ["N", "N", "N", "N", "N", "N", "Ta", "Ta", "Ta", "Ta", "Ta", "Ta", "Ta", "Ta", "Ta", "N", "N", "N", "N", "N", "Ta", "Ta", "N", "N", "N", "Ta", "N", "N", "N", "N", "Ta", "Ta", "Ta", "Ta", "Ta", "As", "As", "As", "As", "As", "Ga", "Ga", "Ga", "Ga", "Ga", "As", "As", "As", "As", "As", "Ga", "Ga", "Ga", "Ga", "Ga", "As", "As", "As", "As", "As", "Ga", "Ga", "Ga", "Ga", "Ga", "As", "As", "As", "As", "As", "Ga", "Ga", "Ga", "Ga", "Ga", "As", "As", "As", "As", "As", "Ga", "Ga", "Ga", "Ga", "Ga", "As", "As", "As", "As", "As", "Ga", "Ga", "Ga", "Ga", "Ga", "As", "As", "As", "As", "As", "Ga", "Ga", "Ga", "Ga", "Ga", "As", "As", "As", "As", "As", "Ga", "Ga", "Ga", "Ga", "Ga", "As", "As", "As", "As", "As", "Ta", "Ta", "Ta", "Ta", "Ta", "Ta", "N", "Ta", "N", "N", "N", "N", "N", "N", "Ta", "N", "N", "N", "N", "N", "N", "N", "Ta", "Ta", "Ta", "Ta", "Ta", "Ta", "Ta", "Ta", "Ta", "N", "N", "N", "N", "N", "N", "N", "N", "N", "N", "N", "N", "N", "Ta", "Ta", "Ta", "Ta", "Ta", "Ta", "Ta", "Ta", "Ta", "N", "N", "N", "N", "N", "N", "N", "N", "N", "Ta", "Ta", "Ta", "Ta", "Ta", "Ta", "Ta", "Ta", "Ta"], "cartesian_positions_angstrom": [[-7.361, 3.792, -15.989], [-5.935, 6.51, -16.078], [-3.384, 5.128, -16.002], [-4.635, 2.608, -15.96], [-1.949, 7.79, -15.948], [-4.734, 9.281, -16.117], [-0.006, 1.889, -16.15], [1.273, 4.409, -16.139], [2.674, 7.39, -16.29], [-0.005, 8.572, -15.976], [-2.614, 9.739, -16.04], [-2.528, 3.149, -16.2], [-1.314, 5.791, -16.127], [-3.917, 7.244, -16.001], [-5.487, 4.53, -16.123], [0.726, 6.513, -15.999], [-1.986, 1.216, -15.505], [-0.648, 3.846, -15.508], [0.163, 1.827, -14.034], [-2.699, 9.996, -13.923], [-4.706, 2.439, -13.792], [-3.322, 5.319, -13.855], [-5.48, 4.571, -13.894], [-1.354, 5.801, -13.909], [-4.144, 7.144, -13.759], [-4.56, 9.128, -13.839], [-2.656, 3.217, -13.88], [2.637, 7.2, -13.932], [0.004, 8.524, -13.74], [1.415, 4.375, -13.812], [0.519, 6.6, -13.767], [-1.998, 1.225, -13.473], [-0.62, 3.772, -13.376], [-7.444, 3.884, -13.291], [-6.076, 6.448, -12.97], [-0.257, 1.806, -11.49], [-4.04, 10.065, -11.356], [-3.822, 5.056, -11.257], [-4.04, 2.571, -11.175], [0.053, 5.684, -11.341], [-5.91, 6.153, -10.178], [-2.092, 10.081, -9.887], [2.016, 5.988, -9.936], [-1.885, 5.928, -9.923], [-2.022, 2.021, -9.749], [-2.016, 7.999, -8.562], [-6.098, 4.14, -8.575], [-5.949, 8.005, -8.511], [1.941, 7.975, -8.481], [-1.94, 4.024, -8.38], [-0.022, 0.019, -7.099], [-3.985, 8.011, -7.083], [-0.049, 8.011, -7.081], [-4.075, 4.029, -7.12], [0.088, 3.986, -7.042], [-4.029, 2.014, -5.687], [-4.008, 6.012, -5.667], [-4.003, 10.031, -5.682], [0.002, 1.99, -5.646], [0.006, 6.013, -5.661], [2.005, 6.015, -4.253], [-2.005, 2.005, -4.253], [-2.005, 6.015, -4.253], [-2.005, 10.024, -4.253], [-6.015, 6.015, -4.253], [2.005, 8.019, -2.835], [-2.005, 4.01, -2.835], [-2.005, 8.019, -2.835], [-6.015, 4.01, -2.835], [2.005, 4.01, -2.835], [-4.01, 8.019, -1.418], [4.01, 8.019, -1.418], [0.0, 4.01, -1.418], [0.0, 8.019, -1.418], [-4.01, 4.01, -1.418], [-4.01, 10.024, 0.0], [0.0, 2.005, 0.0], [0.0, 6.015, 0.0], [-4.01, 2.005, 0.0], [-4.01, 6.015, 0.0], [-2.005, 6.015, 1.418], [-2.005, 10.024, 1.418], [-6.015, 6.015, 1.418], [2.005, 6.015, 1.418], [-2.005, 2.005, 1.418], [-2.005, 8.019, 2.835], [-6.015, 4.01, 2.835], [2.005, 4.01, 2.835], [2.005, 8.019, 2.835], [-2.005, 4.01, 2.835], [0.0, 4.01, 4.253], [0.0, 8.019, 4.253], [-4.01, 4.01, 4.253], [-4.01, 8.019, 4.253], [0.0, 0.0, 4.253], [-0.003, 6.017, 5.665], [-4.002, 2.009, 5.661], [-4.018, 6.021, 5.685], [-4.018, 10.003, 5.685], [0.018, 2.008, 5.649], [-1.976, 2.094, 7.046], [-1.992, 9.97, 7.074], [1.983, 5.944, 7.108], [-2.0, 6.039, 7.087], [-6.032, 5.993, 7.108], [1.998, 8.071, 8.366], [-5.966, 3.935, 8.475], [-1.994, 8.01, 8.565], [-1.976, 4.077, 8.519], [1.876, 3.937, 8.581], [3.996, 7.979, 9.738], [0.092, 8.116, 9.898], [-4.073, 7.95, 9.905], [-3.977, 4.043, 9.929], [-0.122, 4.119, 10.195], [-4.607, 10.0, 11.225], [-3.708, 2.047, 11.301], [-4.103, 6.002, 11.346], [0.938, 6.238, 11.298], [0.176, 1.695, 11.479], [-0.448, 3.924, 12.953], [-1.802, 1.356, 13.259], [-5.937, 6.573, 13.368], [-7.251, 3.966, 13.46], [-3.092, 5.427, 13.752], [-4.598, 2.52, 13.726], [-5.172, 4.541, 13.821], [-4.428, 9.295, 13.832], [-2.51, 9.971, 13.764], [-3.927, 7.32, 13.911], [1.41, 4.539, 13.886], [-2.386, 3.331, 13.803], [-1.146, 5.851, 13.752], [2.8, 7.407, 13.983], [0.738, 6.635, 13.935], [0.326, 8.685, 13.969], [0.005, 2.08, 14.033], [-5.857, 6.577, 15.51], [-7.184, 3.999, 15.498], [-3.216, 5.258, 15.93], [-4.481, 2.667, 15.959], [-4.591, 9.357, 16.004], [-3.918, 7.277, 16.118], [-5.305, 4.678, 16.19], [-2.453, 3.282, 16.173], [-2.515, 10.005, 16.0], [1.437, 4.486, 16.094], [0.191, 1.964, 16.154], [-1.174, 6.074, 15.993], [0.012, 8.564, 16.051], [2.975, 7.455, 16.308], [-1.96, 7.975, 15.938], [0.971, 6.635, 16.098], [-0.579, 4.0, 16.056], [-1.92, 1.303, 16.145], [0.158, 8.639, 18.222], [2.797, 7.244, 18.617], [-2.671, 9.988, 19.06], [-1.248, 5.949, 18.249], [1.596, 4.6, 19.042], [-3.949, 7.343, 19.08], [-2.558, 3.29, 18.346], [0.199, 1.867, 19.15], [-5.269, 4.641, 19.178], [-0.402, 3.865, 18.32], [-5.882, 6.603, 18.542], [-3.358, 5.321, 18.296], [-1.701, 1.31, 18.325], [-7.174, 3.951, 18.501], [-4.678, 2.681, 18.308], [0.814, 6.496, 18.27], [-4.55, 9.238, 18.189], [-1.999, 8.019, 18.304], [0.722, 6.693, 20.404], [-4.524, 9.294, 21.328], [-1.788, 7.919, 20.452], [-0.626, 3.989, 20.442], [-5.832, 6.636, 21.219], [-3.139, 5.275, 20.44], [-1.92, 1.229, 20.878], [-7.256, 3.951, 21.313], [-4.46, 2.535, 20.484], [0.087, 2.063, 21.279], [-5.063, 4.561, 21.304], [-2.557, 3.302, 21.058], [2.595, 7.228, 21.31], [-2.414, 9.882, 21.245], [0.083, 8.558, 21.347], [1.341, 4.678, 21.225], [-3.76, 7.228, 21.256], [-1.207, 5.955, 21.034]]}}], "notes_on_the_results": {"notes": ["in cells 3 and 4 the two interfaces together are rich in the semiconductor's anions, as the search could choose among a face's endings and add atoms; a real contact with fewer to draw on could have another barrier", "the relaxation of cell 1 stopped before it had settled, so those values aren't a fully relaxed interface's", "at this strain the contact's ideal crystal is unstable, and distorts in the cell as it does in the bulk; the interface energy is rough, since a thin film needn't distort just as that bulk does, and each 0.03 eV an atom between them is worth about 0.3 J/m², or 34% of the interface energy", "the search could add or remove atoms at the chemical potentials given, as if from a reservoir, and the interface energy includes what that gained; had the two crystals been their only source, with pure elements left over, the same cells would give 1.69 J/m², or less if those elements reacted in turn", "the calculated gap is 0.2 to 0.4 eV narrower than the measured one"]}, "run_times": ["structure search with the learned potential PET-MAD, 7 runs (104 to 222 atoms): 554 to 1,734 s each on 16 vCPUs (AMD EPYC).", "r²SCAN relaxation in our DFT code, 4 runs (174 to 222 atoms): 512 to 2,407 s each on 16 vCPUs (AMD EPYC, Intel Xeon).", "r²SCAN single point in our DFT code (174 atoms): 1,425 s on 16 vCPUs (AMD EPYC).", "r²SCAN single point in our DFT code, 3 runs (191 to 222 atoms): 191 to 316 s each on 60 vCPUs (AMD EPYC).", "r²SCAN single points of the bulk references in our DFT code (2 atoms): 4 s on 16 vCPUs (AMD EPYC).", "relaxation of the strained bulk contact with the learned potential PET-MAD, 4 runs (2 atoms): 13 to 21 s each on 4 vCPUs (AMD EPYC, Intel Xeon).", "relaxations of a shaken bulk supercell with the learned potential PET-MAD, 4 runs (64 to 96 atoms): 51 to 110 s each on 16 vCPUs (AMD EPYC, Intel Xeon).", "r²SCAN relaxation of a bulk supercell of the contact in our DFT code, 4 runs (64 to 96 atoms): 355 to 1,475 s each on 16 vCPUs (Intel Xeon).", "r²SCAN single point of a bulk supercell of the contact in our DFT code, 8 runs (64 to 96 atoms): 24 to 167 s each on 16 vCPUs (AMD EPYC, Intel Xeon)."]}